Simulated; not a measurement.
{"formula": "Ba2Pd", "space_group": "Pnma", "property": "electric field gradients and quadrupole couplings", "method": {"name": "r²SCAN", "program": "our DFT code", "known_error": "In our tests on 74 crystals, 83 quadrupole couplings of various elements lay typically 10% from the measured ones, and within 25% four times in five, though small ones can be far off."}, "notes": ["The gradients are for atoms at rest. Vzz is the tensor's principal value of largest size. A coupling is the size of eQVzz/h, for the isotope's tabulated quadrupole moment Q (Stone, IAEA, INDC(NDS)-0833, 2021). A site's number counts its element's sites in the structure's order.", "The gradient at Pd is what is left of large parts that cancel. In our repeats of gradients over 0.3 × 10²¹ V/m² that passed our other checks, our DFT code's and VASP's sizes differed by over a quarter at 3 of 36 sites of Pd and 12 of 55 of Pt."], "caution": "Some of these results are doubtful; see the notes after them.", "structure": {"cell": {"a": 8.345, "b": 5.148, "c": 10.602}, "sites": [["Ba", "4c", 0.0043, 0.25, 0.157], ["Ba", "4c", 0.3627, 0.25, 0.9143], ["Pd", "4c", 0.2605, 0.25, 0.5838]], "relaxed_in": "r²SCAN", "starting_structure": "a calculated one from the Materials Project"}, "values": {"sites": {"Ba1": {"Vzz_1e21_V_per_m2": 2.44, "asymmetry": 0.33, "Vzz_axis": "at 26° to its shortest bond (to Pd)", "isotope": "137Ba", "quadrupole_coupling_size_MHz": 13.9, "highest_NQR_line_MHz": 7.09}, "Ba2": {"Vzz_1e21_V_per_m2": -2.03, "asymmetry": 0.12, "Vzz_axis": "towards a neighbouring Pd", "isotope": "137Ba", "quadrupole_coupling_size_MHz": 11.6, "highest_NQR_line_MHz": 5.81}, "Pd": {"Vzz_1e21_V_per_m2": -4.42, "asymmetry": 0.74, "isotope": "105Pd", "quadrupole_coupling_size_MHz": 70.5, "highest_NQR_line_MHz": 19.5}}}, "ground_state": {"method": "r²SCAN", "program": "our DFT code", "energy_above_hull_meV_per_atom": 81, "magnetic_order": "none"}, "notes_on_the_results": {"notes": ["At Pd, a coarser mesh of k-points may change the gradient by up to a quarter, or by 0.04 × 10²¹ V/m² where it is small.", "The remaining notes are on the crystal's structure and ground state.", "The crystal lies 81 meV per atom above another structure of this formula, one from OQMD in space group R3m."]}, "run_times": {"this_property": ["Our DFT code, r²SCAN single point with electric field gradients, 2 runs (12 atoms): 9 s (200 k-points) and 21 s (432 k-points) on 16 vCPUs (AMD EPYC)."]}}